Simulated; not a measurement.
{"formula": "CaP3", "space_group": "C2/m", "property": "band gap", "method": {"name": "HSE06, without phonons or spin–orbit coupling, but for the values that name the coupling", "program": "dft", "known_error": "In our tests on 27 semiconductors to which it gave under 1 eV, HSE06 missed the measured gap by 0.2 eV on average."}, "notes": ["Coordinates of k are in the reciprocal axes of the conventional cell."], "caution": "The crystal's structure or ground state is in some doubt; see the notes after the results.", "values": {"band_gap_eV": 0.67, "gap_type": "indirect", "valence_top_at": "Γ", "conduction_bottom_at": "zone-boundary point k = (1, 0, −0.5)", "least_direct_gap_eV": 0.84, "least_direct_gap_at": "Γ", "band_gap_with_spin_orbit_eV": 0.66}, "structure": {"cell": {"a": 11.164, "b": 7.314, "c": 8.319, "beta": 105.99}, "sites": [["Ca", "4i", 0.0433, 0, 0.2334], ["Ca", "4i", 0.2977, 0, 0.7219], ["P", "4i", 0.3223, 0, 0.3392], ["P", "4i", 0.422, 0, 0.1397], ["P", "8j", 0.1013, 0.2554, 0.5205], ["P", "8j", 0.1491, 0.2469, 0.9925]], "relaxed_in": "r²SCAN", "starting_structure": "a guess, made by putting other elements into another crystal's structure, and relaxing or resizing it with learned potentials"}, "ground_state": {"method": "r²SCAN", "program": "dft", "energy_above_hull_meV_per_atom": 16, "band_gap_eV": 0.3, "magnetic_order": "none"}, "notes_on_the_results": {"notes": ["The gap with spin–orbit coupling is HSE06's, less the 0.01 eV that the coupling takes from the gap in r²SCAN on this structure.", "The remaining notes are on the crystal's structure and ground state.", "The crystal lies 16 meV per atom above another structure of this formula, one from the Materials Project in space group P-1."]}, "run_times": {"this_property": ["HSE06 single point with band energies, 2 runs (16 atoms, 48 k-points): 20 s (bands at 2 k-points) and 24 s (bands at 5 k-points) on 16 vCPUs (AMD EPYC).", "r²SCAN+SOC single point with band energies (16 atoms, 48 k-points, with a search for the band edges over many further k-points): 17 s on 16 vCPUs (AMD EPYC).", "Together these used 16 vCPU-minutes.", "Of these, the runs added for a study of the band edges with spin–orbit coupling (methods run: r²SCAN+SOC) used 4.5 vCPU-minutes.", "A calculation may also rest on runs that weren't added for it."]}}